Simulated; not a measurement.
{"formula": "MgZn2O3", "space_group": "Imm2", "property": "point defect", "of": {"defect": "N on O's site", "site": ["O", "4d", 0, 0.1656, 0.7481]}, "method": {"name": "r²SCAN supercell at one k-point, searched from several starting structures in PBEsol, corrected for its size, and set against HSE06's band edges", "program": "VASP 6.6.1, with our DFT code for the band edges and the permittivity, and pydefect 0.10.1 for the correction", "known_error": "Twenty-four acceptors' levels were 0.26 eV from measured ones on average, and mostly too deep; formation energies were 0.5 eV off for Schottky and Frenkel pairs, nearly all in halides, and a like calculation of neutral oxygen vacancies was 0.8 eV off."}, "notes": ["Charges from +1 to −1 were calculated, in a supercell of 54 atoms whose images lie 9.6 Å apart. There, at one mean-value k-point, away from Γ, VASP relaxed eleven defect structures with PBEsol, and then, with r²SCAN, the best at each charge that the defect held. A relaxation stops, often at its first step in the second functional, once it is predicted to gain under 4 meV more in the first or 8 meV in the second, and that gain is counted. One that runs out of steps may have up to 50 meV left. The size correction (after Kumagai and Oba) uses a static permittivity of 7.5 to 7.8 by axis. Of two sites it is on the one that is lowest at a charge of −1, by 0.43 eV in PBEsol. Its other charges were started only there, and on another site its levels may differ.", "N₂ and O₂ are taken as no richer than at 1000 K and 1 bar, and all else is at 0 K.", "The remaining notes are on the crystal's structure and ground state.", "The gap of an oxide of Zn, Cd, In or tetravalent Sn in r²SCAN is often half the real one."], "caution": "Some of these results are doubtful; see the notes after them.", "values": {"host_band_gap_eV": 3.21, "stable_charges": [1, 0, -1], "transition_levels": [{"charges": "+1/0", "above_valence_band_eV": 0.8, "below_conduction_band_eV": 2.41}, {"charges": "0/-1", "above_valence_band_eV": 2.14, "below_conduction_band_eV": 1.07}], "formation_energy_with_fermi_level_at_valence_band_top_eV": {"+1": 1.8, "0": 2.59, "-1": 4.73}, "formation_energy_with_fermi_level_in_mid_gap_eV": 2.59, "growth_for_these_energies": {"favours_the_defect": "most", "chemical_potentials_from_elements_at_0_K_eV": {"N": -1.03, "O": -3.27}, "in_equilibrium_with": ["the phases into which the crystal would decompose, in its place", "N₂ gas at 1000 K and 1 bar", "elemental Zn", "solid ZnO from the Materials Project"]}, "unpaired_electrons": {"+1": 2, "0": 1, "-1": 0}, "capture_of_a_carrier": {"charge_before": -1, "captures": "hole", "zero_phonon_line_eV": 2.14, "relaxation_energy_eV": 0.6, "mean_phonon_energy_meV": 53, "huang_rhys_factor": 11.4, "classical_barrier_to_nonradiative_capture_eV": 0.97, "emission_peak_if_radiative_eV": 1.53, "emission_width_at_300_K_eV": 0.48}}, "structure": {"cell": {"a": 3.231, "b": 9.662, "c": 4.536}, "sites": [["Mg", "2a", 0, 0, 0], ["Zn", "4d", 0, 0.3333, 0.9961], ["O", "2b", 0, 0.5, 0.7443], ["O", "4d", 0, 0.1656, 0.7481]], "relaxed_in": "r²SCAN", "starting_structure": "a calculated one from the Alexandria database"}, "ground_state": {"method": "r²SCAN", "program": "our DFT code", "energy_above_hull_meV_per_atom": 47, "magnetic_order": "none"}, "notes_on_the_results": {"notes": ["Aligned by the mean electrostatic potential, HSE06's valence-band top lies 0.91 eV below r²SCAN's, and its conduction-band bottom 0.31 eV above r²SCAN's, whose gap is 1.98 eV with the supercell's settings. Unless it is said below, a deep level stays put while those edges move, so its depth changes by that edge's shift.", "At a charge of −1, it has 3 Zn at 1.90 Å and 1 Mg at 1.96 Å, where O had 1 Mg at 1.97 Å and 3 Zn at 1.98 Å. At a charge of 0, with one unpaired electron and 63% of the atoms' spin on one N, it has 3 Zn at 1.95 Å and 1 Mg at 2.10 Å, where O had 1 Mg at 1.97 Å and 3 Zn at 1.98 Å. At a charge of +1, with two unpaired electrons and 46% of the atoms' spin on one N, it has 3 Zn at 1.96 to 2.00 Å and 1 Mg at 2.16 Å, where O had 1 Mg at 1.97 Å and 3 Zn at 1.98 Å.", "These energies put the crystal 47 meV per atom above its competing phases of other formulas, so it is taken as level with them, which narrows the chemical potentials' range or fixes them.", "At a charge of −1 the defect can capture a hole from the valence-band top, which frees 2.14 eV. The atoms then move, by 1.7 amu^½ Å in mass-weighted distance, and give 0.60 eV to phonons, so the emission peaks at 1.53 eV. Of that relaxation, 0.30 eV is the correction for the cell's size, mostly for the ions' polarisation beyond it. The motion and its forces are only those within the cell. By the forces that set off that motion, the phonons' mean energy is 53 meV, and so the Huang–Rhys factor is 11. That makes the band 0.42 eV wide at half its height in the cold, and 0.48 eV at 300 K. The two states' parabolas cross 0.97 eV up, which is the classical barrier to capture without light. Any error in HSE06's gap passes into these energies. Stiff modes rule the phonons' mean energy, so the Huang–Rhys factor is a lower bound. In our tests in GaN, this method's emission peaks were 0.15 to 0.9 eV too low.", "The level (+1/0) lies inside r²SCAN's own valence band, and would leave the gap if it moved with that edge to HSE06's. Each charge's spin was chosen at a k-point that splits degenerate levels, and in PBEsol unless another came close there, so a higher one may be the true one. Only the nearest neighbours are listed, so longer bonds may be left out. HSE06 often makes so wide a gap too narrow, by a few tenths of an eV or, in the widest, by over 2 eV, so levels may lie further from one edge or both than is given, and one just inside the true gap may be missed. The edges' error also passes into the formation energies of charged states, and of those with a shallow or localised carrier."]}, "run_times": {"this_property": ["Our DFT code, r²SCAN single point (6 atoms, 128 k-points): 6 s on 4 vCPUs (AMD EPYC).", "Our DFT code, HSE06 single point with band energies (6 atoms, 135 k-points, bands at 1 k-point): 20 s on 16 vCPUs (AMD EPYC).", "Our DFT code, r²SCAN single point with band energies (6 atoms, 243 k-points, bands at 4 k-points): 9 s on 4 vCPUs (AMD EPYC).", "Our DFT code, r²SCAN DFPT Γ-point phonons, permittivity and Born charges with their ground state (6 atoms, 192 k-points, further k-points of its own for the field's response): 48 s on 4 vCPUs (Intel Xeon 6975P-C).", "pydefect, finite-size charge corrections, 12 runs: 2 to 3 s each on 4 vCPUs (AMD EPYC), summing to 31 s.", "Its runs, timed or not, include those on the perfect crystal, and any on an element, but not those behind its hull of competing phases."]}}